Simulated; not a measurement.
{"formula": "TlBaSrYCu2O7", "space_group": "Pm", "property": "orbital make-up of the electronic states", "method": {"name": "r²SCAN+U (U = 3 eV on Cu), with Löwdin's projections of the states", "program": "our DFT code", "known_error": "In our tests on eleven compounds of Cr to Ni, VASP's U, which acts on other orbitals than our DFT code's, gave the d states 1 to 9 points more of the valence edge, in one made the lowest empty state another band's, and moved the d states' centre up by up to 0.4 eV and the anion's p down by up to 0.6 in the five where those were compared, while another choice of orbitals often changes a share by 10 to 60% of itself."}, "notes": ["Our DFT code projects the states on free atoms' orbitals, made orthogonal by Löwdin's method, and our own script averages over energy, so counts and shares are approximate.", "A shell's centre is the mean energy of the middle 80% of its filled states, over all its element's atoms, and its marks are the means around their 10% and 90% points. Its count includes its share of the bonds, so a formally empty shell has one too.", "What a shell has below the lowest energy that is counted, as in the 2s bands of N, O and F, is left out, so its count can be short.", "Energies are from the valence-band top, and states are counted down to −12 eV, or −17 for Tl 6s and Ba 5p. A shell may have gaps between its marks, so its centre is a mean and needn't be a level. Weight in a distant band can pull a mark far out, and the centre too.", "The U lowers the filled states of the shell that it acts on and raises the empty ones, so these figures depend on its size.", "The shares of the highest filled and the lowest empty state are means over any states that are degenerate with them. Those within 0.3 eV can differ, since a flatter band nearby can outweigh that state.", "The rest of the states lies in shells that aren't named, such as most elements' outer s, or in no orbital, as between the atoms. Most metals' empty p shells aren't projected on, so their neighbours' counts and shares take in part of that weight.", "The empty d shells of Ba and Sr are projected on for the shares, and not for the counts.", "The d shells of Ba, Sr and Y are wide enough to take in part of the neighbours' states, so their weight in the filled states can be too high.", "These states are calculated without spin–orbit coupling, which would split Ba 5p and Tl 6p.", "The remaining notes are on the crystal's structure and ground state.", "In our tests on ten oxides and oxychlorides of divalent Cu, the gap in r²SCAN with a U missed measured ones by 0.4 eV on average, and was from 1.0 too narrow to 0.4 too wide.", "r²SCAN+U can choose the wrong magnetic order, or give one to a crystal that really has none.", "Where Cu is beyond divalent, the gap and the moments can be false: r²SCAN with a U gave both to LaCuO₃, whose films are paramagnetic metals (Wang et al., arXiv:2504.07369, 2025)."], "caution": "The crystal's structure or ground state is in some doubt; see the notes after the results.", "structure": {"cell": {"a": 3.847, "b": 3.829, "c": 12.268, "beta": 90.16}, "sites": [["Tl", "1a", 0, 0, 0], ["Ba", "1b", 0.4423, 0.5, 0.7867], ["Sr", "1b", 0.4406, 0.5, 0.2042], ["Y", "1b", 0.4401, 0.5, 0.4876], ["Cu", "1a", 0.9388, 0, 0.3532], ["Cu", "1a", 0.9412, 0, 0.6192], ["O", "1a", 0.4388, 0, 0.3701], ["O", "1a", 0.441, 0, 0.6042], ["O", "1a", 0.9143, 0, 0.1685], ["O", "1a", 0.9309, 0, 0.8299], ["O", "1b", 0.3526, 0.5, 0.0039], ["O", "1b", 0.9399, 0.5, 0.3707], ["O", "1b", 0.9418, 0.5, 0.6039]], "relaxed_in": "r²SCAN+U (U = 3 eV on Cu)", "starting_structure": "a calculated one from the Materials Project"}, "values": {"filled_shells": {"Tl 6s": {"electrons_per_atom": 0.9, "centre_eV": -5.39, "lower_mark_eV": -5.9, "upper_mark_eV": -3.7}, "Tl 6p": {"electrons_per_atom": 0.8, "centre_eV": -2.57, "lower_mark_eV": -5.4, "upper_mark_eV": -1.3}, "Ba 5p": {"electrons_per_atom": 5.9, "centre_eV": -11.0, "lower_mark_eV": -11.4, "upper_mark_eV": -9.5}, "Y 4d": {"electrons_per_atom": 1.2, "centre_eV": -3.41, "lower_mark_eV": -5.8, "upper_mark_eV": -1.6}, "Cu 3d": {"electrons_per_atom": 9.2, "centre_eV": -3.87, "lower_mark_eV": -5.7, "upper_mark_eV": -1.6}, "O 2p": {"electrons_per_atom": 5.1, "centre_eV": -2.38, "lower_mark_eV": -5.4, "upper_mark_eV": -0.9}}, "shares_within_0.3_eV_of_the_valence_band_top_percent": {"O 2p": 71, "Cu 3d": 24, "Y 4d": 1, "the rest": 4}, "shares_within_0.3_eV_of_the_conduction_band_bottom_percent": {"Cu 3d": 66, "O 2p": 19, "Y 4d": 1, "the rest": 14}, "shares_of_the_highest_filled_state_percent": {"O 2p": 72, "Cu 3d": 24, "Y 4d": 1, "the rest": 3}, "shares_of_the_lowest_empty_state_percent": {"Cu 3d": 68, "O 2p": 15, "Y 4d": 1, "the rest": 16}}, "ground_state": {"method": "r²SCAN+U", "program": "our DFT code", "energy_above_hull_meV_per_atom": 0, "magnetic_order": "antiferromagnetic"}, "notes_on_the_results": {"notes": ["The highest energy at which Ba 5p holds most of the states is −10.65 eV, with no empty range between that and the next filled states.", "The remaining notes are on the crystal's structure and ground state.", "The electrons with a U may settle in several states, and this is the lowest that a search found in this cell."]}, "run_times": {"this_property": ["Our DFT code, r²SCAN+U single point with density of states, 2 runs (26 atoms, 75 k-points, 605-point k-mesh for the density of states, spin-polarised): 3.3 to 4.7 min each on 16 vCPUs (Intel Xeon).", "Of these, the runs added for the analysis of the shells (methods run: r²SCAN+U) used 52 vCPU-minutes.", "Of these, the runs added for the analysis of the band edges (methods run: r²SCAN+U) used 75 vCPU-minutes.", "A calculation may also rest on runs that weren't added for it."]}}